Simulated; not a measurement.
{"formula": "Y5Zr3N8", "space_group": "R-3m", "property": "relaxed structure and formation energy", "method": {"name": "r²SCAN", "program": "dft", "known_error": "On compounds other than oxides and halides in our tests, it missed measured formation enthalpies by 0.06 eV per atom and volumes by 1.6% on average. Its competing phases and elements may have used any of our builds. Put on one zero, their energies agreed within 0.13 meV per atom in nine of ten, but about one magnetic run in fifty ended in another state."}, "notes": ["A learned potential took the relaxation's first steps, and DFT finished it. No distortion of lower symmetry was looked for, except any that an order of spins or orbitals brings, so the crystal may be unstable against one.", "The hull is built from a list of measured and predicted phases of these elements, in the same method. Most of those were relaxed by a learned potential and then loosely by DFT, which in a few left the potential's cell as it was.", "In our tests the cohesive energies of 22 transition metals missed by 0.4 eV per atom on average, and a compound carries its elements' errors in proportion.", "The states at the Fermi level are averaged over about 0.1 eV.", "A label such as Y1 counts that element's sites, in the structure's order.", "The formation energy is relative to hcp Y (ferromagnetic in r²SCAN, unlike the real metal; the moments lower that metal by about 40 meV per Y atom), ω-Zr (lower in r²SCAN than its usual form) and N₂ molecules.", "Our list of phases has no other structure of this formula, so none was compared."], "values": {"formation_energy_eV_per_atom": -1.971, "energy_above_hull_meV_per_atom": 4, "cohesive_energy_eV_per_atom": 6.72, "band_gap_eV": 0.0, "states_at_fermi_level_per_eV_per_atom": 0.21, "unenhanced_sommerfeld_coefficient_mJ_per_K2_per_mol_of_atoms": 0.51, "density_g_per_cm3": 6.39, "volume_Å3_per_atom": 13.48, "magnetic_order": "none", "dimensions_of_bonding": 3, "is_polar": false, "nearest_neighbours_Å": {"Zr–N": 2.31, "Y–N": 2.38}, "neighbours": {"Y1": "6 N at 2.38 Å, 6 Zr at 3.36 Å and 6 Y at 3.37 Å [YN₆ octahedron, angles 87 to 93°]", "Y2": "6 N at 2.38 Å, 6 Y at 3.36 Å and 6 Zr at 3.37 Å [YN₆ octahedron, angles 86 to 94°]", "Y3": "6 N (2 at 2.44 and 4 at 2.45 Å), 8 Y (6 at 3.36 and 2 at 3.37 Å) and 4 Zr at 3.37 Å [YN₆ octahedron, angles 87 to 93°]", "Zr": "6 N (4 at 2.31 and 2 at 2.32 Å), 4 Zr at 3.36 Å and 8 Y (2 at 3.36 and 6 at 3.37 Å) [ZrN₆ octahedron]", "N1": "3 Zr at 2.32 Å and 3 Y at 2.44 Å", "N2": "2 Zr at 2.31 Å and 4 Y (2 at 2.38 and 2 at 2.45 Å)"}, "lowest_mixture_of_other_formulas": [{"formula": "YZrN2", "space_group": "R-3m", "share_of_atoms": 0.625, "formation_energy_eV_per_atom": -1.974, "structure_is_from": "Alexandria"}, {"formula": "Y5ZrN6", "space_group": "C2/m", "share_of_atoms": 0.375, "formation_energy_eV_per_atom": -1.976, "structure_is_from": "Alexandria"}], "energy_above_that_mixture_meV_per_atom": 4}, "structure": {"cell": {"a": 6.719, "c": 16.553}, "sites": [["Y", "3a", 0, 0, 0], ["Y", "3b", 0, 0, 0.5], ["Y", "9d", 0.5, 0, 0.5], ["Zr", "9e", 0.5, 0, 0], ["N", "6c", 0, 0, 0.2561], ["N", "18h", 0.1618, 0.8382, 0.5882]], "relaxed_in": "r²SCAN", "before_relaxation": {"source": "a calculated one from the Alexandria database", "space_group": "R-3m", "cell": {"a": 6.756, "c": 16.641}, "sites": [["Y", "3a", 0, 0, 0], ["Y", "3b", 0, 0, 0.5], ["Y", "9d", 0.5, 0, 0.5], ["Zr", "9e", 0.5, 0, 0], ["N", "6c", 0, 0, 0.2559], ["N", "18h", 0.1621, 0.8379, 0.5879]]}}, "notes_on_the_results": {"notes": ["Through their 6 N, Y1 and Y2 each share edges with 6 Y and 6 Zr, and corners with 6 Y (Y–N–Y 175°). Through its 6 N, Y3 shares edges with 8 Y and 4 Zr, and corners with 6 Zr. Through its 6 N, Zr shares edges with 8 Y and 4 Zr, and corners with 6 Y.", "The relaxed crystal is itself among the listed phases, one from Alexandria.", "No lower state came from starting with parallel spins."]}, "run_times": {"relaxation_and_ground_state": ["The learned potential PET-MAD, first guess at the structure, which DFT may not use (16 atoms): 11 s on 4 vCPUs (AMD EPYC).", "r²SCAN single point, 2 runs (16 atoms): 10 s (196 k-points, light settings) and 11 s (50 k-points, spin-polarised) on 4 vCPUs (AMD EPYC).", "r²SCAN single point, 3 runs (16 atoms): from 7 s to 8 s (both of those: 196 k-points, spin-polarised, light settings) on 16 vCPUs (AMD EPYC), summing to 23 s.", "r²SCAN relaxation (16 atoms, 6×6×6 k-mesh, 5 steps): 11 s on 16 vCPUs (AMD EPYC).", "r²SCAN single point with band energies (16 atoms, 6×6×6 k-mesh, bands at 111 k-points): 8 s on 16 vCPUs (AMD EPYC).", "Together these used 13 vCPU-minutes."]}}